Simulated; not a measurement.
{"formula": "Ba3As2P4O16", "space_group": "C2/c", "property": "doping limits", "method": {"name": "r²SCAN supercells of the charged native defects, at one k-point, corrected for their size, and set against HSE06's band edges", "program": "VASP 6.6.1, with our DFT code for the band edges and the permittivity, and pydefect 0.10.1 for the correction", "known_error": "Where two crystals' limits differed by 0.75 eV or more, the one with the lower value had reached the higher measured carrier density in 26 of 26 p-type pairs, mostly against three oxides, and 36 of 47 n-type ones, and in wide gaps the limits can be too hopeful by 0.7 eV or more."}, "notes": ["A limit is the Fermi level at which the first of these native defects costs nothing, and says nothing of whether a dopant dissolves or is shallow.", "Aligned by the mean electrostatic potential, HSE06's valence-band top lies 0.79 eV below r²SCAN's, and its conduction-band bottom 0.40 eV above r²SCAN's, whose gap is 4.98 eV with the supercell's settings. HSE06 can make a gap this wide too narrow, and both limits too hopeful. In our tests the limits were up to 0.7 eV too hopeful in main-group oxides and nitrides, and the gaps fell shortest in salts, while those of titanates and a tantalate were about right. The chemical potentials are bounded by the crystal's competing phases, calculated in our DFT code with r²SCAN at 0 K, and by O₂ at 1000 K and 1 bar, with free energies from CODATA and the NIST-JANAF tables. Any lower form of its own formula is ignored.", "The remaining notes are on the crystal's structure and ground state.", "The gap in r²SCAN is typically 20 to 30% too narrow, by our tests."], "structure": {"cell": {"a": 20.761, "b": 8.51, "c": 8.934, "beta": 107.73}, "sites": [["Ba", "4e", 0, 0.0321, 0.25], ["Ba", "8f", 0.2125, 0.0695, 0.7742], ["As", "8f", 0.0946, 0.4818, 0.6779], ["P", "8f", 0.1185, 0.2011, 0.0099], ["P", "8f", 0.1413, 0.3057, 0.4436], ["O", "8f", 0.0657, 0.2972, 0.3834], ["O", "8f", 0.0838, 0.07, 0.072], ["O", "8f", 0.0844, 0.3641, 0.0389], ["O", "8f", 0.1027, 0.1924, 0.8319], ["O", "8f", 0.163, 0.381, 0.6169], ["O", "8f", 0.1647, 0.4337, 0.339], ["O", "8f", 0.1823, 0.1588, 0.4561], ["O", "8f", 0.1945, 0.2054, 0.0928]], "relaxed_in": "r²SCAN", "starting_structure": "a guess, made by putting other elements into another crystal's structure, and relaxing or resizing it with learned potentials"}, "values": {"host_band_gap_eV": 6.17, "p_type_limit_above_valence_band_eV": null, "n_type_limit_below_conduction_band_eV": null, "growth_for_these_limits": "the best for each doping", "are_only_lower_bounds": true}, "ground_state": {"method": "r²SCAN", "program": "our DFT code", "energy_above_hull_meV_per_atom": 0, "magnetic_order": "none"}, "notes_on_the_results": {"notes": ["The limits are from vacancies of Ba, As, P and O; interstitial Ba, As, P and O; the antisites O on Ba, O on As, O on P, Ba on O, As on O, As on Ba, P on O, P on As, Ba on As and As on P. Of the sites of O, only three were calculated. Net charges are in brackets, with any spin. With its electrons paired, each is taken at its usual charges, or, if it has none, at growing charges of both signs, up to one that is too great for it, and beyond 4 only as far as its ions' full charges lead. Unpaired electrons are tried where one of those states has a level for them. A listed state needn't be the defect's stable one anywhere in the gap, and at a high charge may include carriers that the host traps beside it. The supercell has 100 atoms, and its images lie 11.2 Å apart. There, at one mean-value k-point, away from Γ, VASP relaxed 195 defect structures with PBEsol, and then, with r²SCAN, each defect's best at each charge that it held. A relaxation stops, often at its first step in the second functional, once it is predicted to gain under 4 meV more in the first or 8 meV in the second, and that gain is counted. One that runs out of steps may have up to 50 meV left. The size correction (after Kumagai and Oba) uses a static permittivity of 7.0 to 10.0 by axis.", "p-type limit: not settled, since a calculation gave no energy for interstitial P (5+), the atoms didn't settle around one form of As on Ba (3+) and the whole cell rearranged around one form of Ba on O (4+) and one form of As on O (5+), which might pin first. The structures that did settle put it at 1.07 eV or more, counted from the valence-band top into the gap. With the Fermi level at that value, the O vacancy (2+) and As on Ba (+) cost nothing. This is with chemical potentials, counted from the elements at 0 K, of −7.45 eV for Ba, −1.51 eV for As, −5.21 eV for P and −1.13 eV for O, in equilibrium with solid AsPO₄ from the Materials Project, solid Ba₂P₂O₇ from the Materials Project and solid BaAs₂O₆ (structure by analogy). The limit depends on how stable solid BaAs₂O₆ really is, for which only a predicted structure was used.", "In that growth, with the Fermi level at the valence-band top, the formation energies, in the order in which the donors would pin it, are −2.13 eV for the O vacancy (2+), −1.06 eV for As on Ba (+), −2.84 eV for interstitial As (3+), −2.15 eV for As on Ba (3+), −1.19 eV for P on As (2+), −1.67 eV for As on O (4+, spin 1/2), −1.93 eV for As on O (5+), −1.33 eV for Ba on O (4+), −0.28 eV for interstitial Ba (2+), −0.21 eV for interstitial As (2+, spin 1/2), 0.60 eV for P on O (5+), 0.38 eV for As on O (3+), 0.84 eV for Ba on O (3+, spin 1/2), 2.45 eV for P on O (4+, spin 1/2), 0.62 eV for the O vacancy (+, spin 1/2), 3.12 eV for P on O (3+), 2.39 eV for As on O (2+, spin 1/2), 3.54 eV for Ba on O (2+), 6.13 eV for O on P (3+), 5.51 eV for P on O (2+, spin 1/2), 5.98 eV for O on P (2+, spin 1/2), 3.12 eV for As on O (+), 3.72 eV for interstitial Ba (+, spin 1/2), 5.76 eV for O on P (+), 6.34 eV for P on O (+), 6.71 eV for O on As (+) and 7.10 eV for Ba on O (+, spin 1/2). Where a defect costs more at a greater charge, by these energies it never takes that charge with the Fermi level in the gap. For interstitial As (5+), O on Ba (2+), a lower form of P on O (5+) and P on O (7+) there is only a rough estimate from PBEsol, by which each would pin the Fermi level later. Around the O vacancy (2+), one P atom nearby moves 1.4 Å away from the site, and then has 4 O at 1.47 to 1.59 Å.", "n-type limit: not settled, since a calculation gave no energy for the P vacancy (5−) and As on P (2−), which might pin first. The structures that did settle put it at 2.28 eV or more, counted from the conduction-band bottom into the gap. With the Fermi level at that value, the Ba vacancy (2−) costs nothing. This is with chemical potentials, counted from the elements at 0 K, of −6.38 eV for Ba, 0.00 eV for As, −2.84 eV for P and −2.11 eV for O, in equilibrium with elemental As, solid As₂O₃ from the Materials Project and solid Ba₂P₂O₇ from the Materials Project.", "In that growth, with the Fermi level at the conduction-band bottom, the formation energies, in the order in which the acceptors would pin it, are −4.56 eV for the Ba vacancy (2−), −2.14 eV for Ba on As (−), −4.20 eV for interstitial O (2−), −6.16 eV for the As vacancy (3−), −2.58 eV for the As vacancy (2−, spin 1/2), −1.92 eV for As on O (3−), −0.43 eV for O on Ba (2−), −0.04 eV for As on O (2−, spin 1/2), 0.05 eV for interstitial O (−, spin 1/2), 0.54 eV for O on P (3−), 1.97 eV for P on O (3−), 0.84 eV for As on O (−), 0.93 eV for the Ba vacancy (−, spin 1/2), 3.03 eV for O on P (2−, spin 1/2), 3.12 eV for P on O (−), 3.65 eV for O on Ba (−, spin 1/2), 4.14 eV for O on As (−) and 7.20 eV for O on P (−). For O on Ba (4−), O on As (5−), O on P (7−), Ba on O (2−), Ba on O (4−), a lower form of As on O (3−), As on O (4−) and a lower form of P on O (3−) there is only a rough estimate from PBEsol, by which each would pin the Fermi level later. Around the Ba vacancy (2−), its 10 nearest O (at first 2.70 to 3.20 Å away) move by up to 0.3 Å outwards.", "O on Ba (4+), O on As (3+), O on As (2+), Ba on O (5+), As on Ba (4+) and As on Ba (2+) are left out, since each doesn't hold that charge here, and takes electrons from the valence band or from distant atoms. P on O (2−) and P on O (4−) are left out, since each doesn't hold that charge here, and gives electrons to the conduction band or to distant atoms. O on As (3−), O on As (2−), O on P (5−) and O on P (4−) are left out, since each gave no energy, so a limit may in truth lie deeper in the gap. Whether a defect holds a charge was tested only in PBEsol or r²SCAN, so a state that is left out might be held with the Fermi level between r²SCAN's band edge and HSE06's. One of the runs for each of O on Ba (4+), O on As (+), O on P (+), O on P (3+), Ba on O (3+, spin 1/2), P on O (5+), P on O (7+), O on Ba (2−), O on Ba (4−), O on As (5−), O on P (−), O on P (3−), O on P (7−), Ba on O (2−) and Ba on O (4−) gave no usable energy, so a cheaper form may have been missed. A hole or an electron in a wide orbital that is made of a band's own states is taken to move with that band's edge from r²SCAN to HSE06. The formation energies above include that change, which is 0.79 eV for the Ba vacancy (−, spin 1/2)."]}, "run_times": {"this_property": ["Our DFT code, r²SCAN single point (50 atoms, 15 k-points): 16 s on 16 vCPUs (Intel Xeon).", "Our DFT code, HSE06 single point with band energies (50 atoms, 9 k-points, bands at 3 k-points): 8.6 min on 16 vCPUs (Intel Xeon).", "Our DFT code, r²SCAN single point with band energies (50 atoms, 36 k-points, bands at 4 k-points): 11 s on 16 vCPUs (AMD EPYC).", "Our DFT code, r²SCAN DFPT Γ-point phonons, permittivity and Born charges with their ground state (50 atoms, 15 k-points, further k-points of its own for the field's response): 4.7 min on 16 vCPUs (Intel Xeon).", "pydefect, finite-size charge corrections, 209 runs: 2 to 5 s each on 4 vCPUs, summing to 8.3 min.", "Our DFT code, r²SCAN DFPT permittivity and Born charges with their ground state (50 atoms, 15 k-points, further k-points of its own for the field's response): 64 s on 16 vCPUs (Intel Xeon).", "Our DFT code, RPA@r²SCAN dielectric matrix at one q-point with its ground state (50 atoms, 1 k-point, 3,136 empty bands, 100 eV screening cutoff): 2.5 min on 16 vCPUs (AMD EPYC).", "Our DFT code, DD-RSH-CAM single point (50 atoms, 9 k-points): 4.7 min on 16 vCPUs (AMD EPYC).", "Our DFT code, DD-RSH-CAM's screened stand-in single point with band energies (50 atoms, 9 k-points, bands at 3 k-points): 8.0 min on 16 vCPUs (Intel Xeon).", "Its runs, timed or not, include those on the perfect crystal, and any on an element, but not those behind its hull of competing phases."]}}